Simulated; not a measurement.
{"step": "MoO(OH)Br2* + H* → MoOBr2* + H2O*", "face": "Mo(110)", "about": "Part of a network of reactions for the thermal atomic layer deposition of Mo on itself. The slab was cut from the crystal at rev-vdW-DF2's lattice (a = 3.149 Å), and is 6.7 Å thick, with its lowest 50% of atoms held. In rev-vdW-DF2's tests of this slab with Cl, CO and an adatom, a finer k-mesh than the energies' moved an energy of adsorption by up to 0.03 eV (1.5%), a wider cell (where the site was the same) by 0.02 eV (0.8%), and more held layers by 0.02 eV (0.9%), where the percentages are of those energies' mean size. ", "method": "Plane-wave PAW DFT in our DFT code. rev-vdW-DF2 made the structures and vibrations, from starts that learned potentials proposed, and r²SCAN+rVV10, optB88-vdW and RPBE are single points on those structures. optB88-vdW is close kin to rev-vdW-DF2, so their agreement shows little, and RPBE has no dispersion, so it binds large fragments too weakly. A star marks what is adsorbed. Each fragment is alone in its cell on a clean face, where a film that grows is crowded and rough. Energies are electronic, with no zero-point energy unless they say so. The slab is Mo64, with its lowest 32 atoms held, in a cell of 1.12 nm² by 22.5 Å, with a dipole correction. Its k-mesh is 2×2 shifted for structures and 3×3 for energies, which are extrapolated from a Gaussian smearing of 0.2 eV. Each energy had a search for lower electronic states. rev-vdW-DF2's also tested for a magnet, and the other methods have spin only where it found one. Wavenumbers are with the slab held still, so by the reduced mass the stretch of a bond to one of its atoms is too low, by up to about half where that atom is much the lighter. Reactants and products are each at their lowest found, and apart, from runs that aren't among those timed here. Atoms count as bonded within 1.22 times the sum of their covalent radii plus 0.1 Å, and hollows of different stacking aren't told apart.", "search": "The learned potential PET-MAD began 36 scans and 80 guesses with the bonds half made, and refined the lowest. Another learned potential climbed from 32 copies of the lowest tops. DFT tried 4 of the lowest paths, and a lower one may exist. Moves between sites and conformers are taken to be faster than the step. One calculator jumped between all these structures, which is the likely cause of any warning on its trajectory's energy.", "known_errors": ["Against 15 barriers of small molecules on Ru, Rh, Ir and NiAl, derived from measurements (three are those of functionals that match molecular beams, one of them RPBE), the mean absolute error was 0.41 eV (46% of the mean size) in rev-vdW-DF2, 0.50 (55%) in r²SCAN+rVV10, 0.35 (39%) in optB88-vdW and 0.16 (18%) in RPBE. On average rev-vdW-DF2 put the 7 from the gas 0.56 eV (77%) too low, the 5 splittings on the surface 0.29 eV (31%) too low and the 3 recombinations 0.28 eV (22%) too high. In rev-vdW-DF2, 29 differences between them of over 0.2 eV (0.87 on average) were 58% off, and 86% had the right sign. So rev-vdW-DF2 missed our pass mark (0.2 eV and 25%, with differences under 50% off and 85% right in sign). RPBE met it. Trends between faces are barely tested. No measured case had a halogen, a precursor or a large ligand, or was on Mo or a silicide.", "In all 26 whole reactions that were checked against tabulated enthalpies (of metal halides, carbonyls and RuO₄), all four methods put the way from the gaseous precursor to the film too far uphill, by a mean 1.6 to 1.9 eV a molecule (47% to 57% of the mean size). Their spread doesn't show this error, and how it's shared among the steps is unknown.", "A random 162 steps were searched again on PET-MAD alone, about three times as hard and from another seed. In rev-vdW-DF2 its top was over 0.1 eV lower (about 14% of a typical barrier) in 24, and that much higher in 11. Only 10 of the lower ones were converged saddles that lead to the products, and those were at most 0.5 eV lower.", "As a test of the program alone, VASP made r²SCAN+rVV10 single points on the same structures for 1099 steps of smaller fragments without spin. Its barriers differed from our DFT code's by a mean 0.004 eV (0.6% of their mean size), and by at most 0.03."], "outcome": "On the lowest proposed path DFT couldn't converge this step's saddle, so the barrier is only an estimate, which may be too high or too low. The top is no stationary point: DFT relaxed it with its reacting coordinates held where PET-MAD's path was highest, and with springs on any other bond within the adsorbate that was about to part. ", "reaction_energy_eV": {"rev-vdW-DF2": 1.42, "r²SCAN+rVV10": 1.5, "optB88-vdW": 1.45, "RPBE": 1.1, "range": "0.40 eV, 29% of their mean size (0.08 eV without RPBE)", "signs": "agree"}, "in_rev-vdW-DF2": {"apart": {"MoO(OH)Br2*": "Mo to 4 Mo; Br to 2 Mo; Br to 3 Mo; O to 2 Mo; O to 3 Mo", "H*": "H to 3 Mo", "MoOBr2*": "Mo to 4 Mo; Br to 3 Mo (×2); O to 3 Mo", "H2O*": "O to 1 Mo"}, "at_the_top": {"bonds_to_the_slab_Å": {"Mo1–Mo(s)": [2.41, 2.49, 2.69, 3.02], "Br2–Mo(s)": [2.74, 2.76, 2.8], "Br3–Mo(s)": [2.79, 2.85], "O4–Mo(s)": [2.37, 2.37], "O6–Mo(s)": [2.12, 2.13, 2.15]}, "own_bonds_Å": {"Mo1–Br2": 3.04, "Mo1–Br3": 2.66, "O4–H5": 0.98, "Mo1–O6": 2.11, "O4–H7": 1.05}, "bader_charge_e": -1.87, "bader_charges_e": {"Mo1": 0.44, "Br2": -0.53, "Br3": -0.54, "O4": -1.19, "H5": 0.57, "O6": -1.12, "H7": 0.51}, "work_function_eV": {"clean": 4.84, "with_it": 4.07}, "d_band_centre_of_the_bonded_atoms_when_clean_eV": -0.21, "largest_move_of_a_slab_atom_Å": 0.14, "wavenumbers_cm-1": "44 64 71 86 104 110 136 143 163 184 226 231 324 399 406 450 535 737 1353 2489 3484", "structure_Å": "Mo1 0.00 0.00 1.85; Br2 3.00 -0.28 2.26; Br3 0.00 2.57 2.53; O4 -3.48 1.65 1.97; H5 -3.43 1.14 2.81; O6 0.10 -2.07 1.41; H7 -3.76 2.65 2.11; Mo(s) -2.07 1.31 0.09; Mo(s) -1.26 -1.18 0.05; Mo(s) 0.67 1.41 0.01; Mo(s) 1.60 -1.26 0.10; Mo(s) 3.42 1.37 0.03; Mo(s) 4.31 -1.27 0.06; Mo(s) -0.26 3.93 0.11; Mo(s) -4.79 1.39 0.02; Mo(s) -0.20 -3.73 0.11"}}, "notes": ["Past the top further bonds part, to give MoOBr* + H2O* + Br*, so the path doesn't end at the equation's products, and any backward rate follows only from detailed balance.", "In rev-vdW-DF2, r²SCAN+rVV10, optB88-vdW the top lies below the reactants or the products, so the barrier is only the rise to the higher of those."], "run_times": ["a search for a fragment's poses with the learned potential PET-MAD (70 atoms): 348 s on 16 vCPUs (AMD EPYC).", "a search for a step's saddles with the learned potential PET-MAD (71 atoms): 2,503 s on 16 vCPUs (AMD EPYC).", "rev-vdW-DF2 search for a saddle and its ends in our DFT code, with the learned potential PET-MAD choosing the steps (71 atoms): 3,693 s on 16 vCPUs (AMD EPYC).", "rev-vdW-DF2 relaxation of a slab in our DFT code (64 atoms): 29 s on 16 vCPUs (AMD EPYC).", "rev-vdW-DF2 single point on a slab in our DFT code, with a search for lower electronic states, 3 runs (64 to 71 atoms): 19 to 366 s each on 16 vCPUs (AMD EPYC).", "r²SCAN+rVV10 single point on a slab in our DFT code, with a search for lower electronic states, 2 runs (64 to 71 atoms): 123 to 220 s each on 16 vCPUs (AMD EPYC).", "optB88-vdW single point on a slab in our DFT code, with a search for lower electronic states, 2 runs (64 to 71 atoms): 37 to 82 s each on 16 vCPUs (AMD EPYC).", "RPBE single point on a slab in our DFT code, with a search for lower electronic states, 2 runs (64 to 71 atoms): 32 to 49 s each on 16 vCPUs (AMD EPYC).", "searches for saddles and their ends with a learned potential, and not DFT (71 atoms): 29 s on one shared H100.", "rev-vdW-DF2 force constants of an adsorbate by finite differences in our DFT code, 2 runs (71 atoms): 399 to 483 s each on 16 vCPUs (AMD EPYC)."]}